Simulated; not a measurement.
{"material": "amorphous Hf₀.₅Zr₀.₅O₁.₄₅N₀.₃₆ on Si", "family": "amorphous insulators on silicon, germanium and other cubic channels", "design": {"channel": "Si", "host": "Zr", "guest": "Hf", "share": 0.5, "nitrogen": 0.2}, "what": "band alignment of amorphous Hf₀.₅Zr₀.₅O₁.₄₅N₀.₃₆ and Si(001), as the mean of 10 stacks", "method": "A stack is periodic, with two abrupt interfaces on Si(001), and has no native oxide, interlayer, hydrogen or fixed charge. The insulator has just enough extra anions to take the electrons of the faces' cut bonds. The insulator was melted and quenched between the faces by the learned potential PET-MAD, with every mass set to 25 u, under restraints that keep the channel whole, its back bonds free of anions, the anions apart and the film unpolarised. Then r²SCAN relaxed it for up to about eight steps at one k-point, with the channel's inner planes held, and lined up the two sides by the potentials at their atoms. The insulator's edges are medians over 6 cells of the glass alone, which PET-MAD quenched and r²SCAN relaxed. They are from PBE0 with 1/ε∞ of exact exchange, in one snapshot of PET-MAD's zero-point and 300 K vibrations. The channel's edges are HSE06's at r²SCAN's lattice, with the valence edge raised as spin–orbit coupling raises r²SCAN's. The code is our DFT code, but for the channel's lattice and spin–orbit shift and the glass's ε∞, which are VASP's. The optical permittivity is from r²SCAN in VASP.", "check_against_measurements": {"summary": "This method failed its check, against internal photoemission from one group on 12 channels and photoemission from seven groups on silicon. Between channels, a change in the insulator's conduction edge over the channel's valence edge was 0.68 eV off (root mean square), where 0.5 was allowed and predicting no change gives 0.70. A change of insulator was 0.69 eV off for electrons, against 0.64, and 0.87 for holes, against 0.92. Without silica, both were about twice as far off as predicting no change. Against internal photoemission, the conduction edges of insulators other than silica lay 0.5 eV too low on silicon, on average, and 0.5 eV too high on germanium. Barriers for holes were 0.7 eV too high on average, and Al₂O₃'s and HfO₂'s on silicon 0.9 to 2.3 eV too high. Nine of the alloy channels weren't compared, SiGe among them. The channel's gap, which the barrier for electrons subtracts, is unchecked, as are the density, the permittivity and the bonds.", "properties": {}}, "caveats": ["The potential feels no long-range field, and it sets where the ions near the interface end up, and so the interface's dipole. Melting eight pairs again in r²SCAN moved their mean barriers by up to 0.7 eV, and the standard errors leave that out.", "A stack has a gap if r²SCAN gives it over 0.3 eV at its one k-point. The others are averaged in, and the mean is unsound if they are the majority.", "By our own rule, a cell is partly crystallised if its cations' strongest Bragg peak is over half a perfect crystal's. Glassy ones have 0.15 to 0.4 of it, and some lie between.", "The hybrid's gaps of these glasses can miss those of real films by about 2 eV either way. Silica's is 9.9 eV against a measured 8.9 (Afanas'ev and Stesmans, 2000)."], "against_photoemission": "This very pair wasn't compared. In the check's Al₂Hf₂O₇ on Si, the insulator's conduction edge over the channel's valence edge is 0.76 eV below one group's measured value, and the barrier for holes is 1.77 eV above one group's measured value. In the check's HfO₂ on Si, the insulator's conduction edge over the channel's valence edge is 0.65 eV below the median of 3 series of measurements (whose values span 0.1 eV), and the barrier for holes is 1.12 eV above the median of 6 series of measurements (whose values span 0.6 eV). In the check's Hf₀.₇Si₀.₃O₂ on Si, the insulator's conduction edge over the channel's valence edge is 0.37 eV below the median of 2 series of measurements (whose values span 0.5 eV), and the barrier for holes is 1.20 eV above the median of 2 series of measurements (whose values span 0.6 eV). In the check's Hf₀.₉Si₀.₁O₂ on Si, the insulator's conduction edge over the channel's valence edge is 0.25 eV below one group's measured value, and the barrier for holes is 0.63 eV above one group's measured value. In the check's ZrO₂ on Si, the insulator's conduction edge over the channel's valence edge is 0.57 eV below the median of 3 series of measurements (whose values span 1.0 eV), and the barrier for holes is 0.30 eV above the median of 3 series of measurements (whose values span 0.6 eV). Nitrogen moves the valence edge, and this design may miss by another amount.", "percent_of_stacks_with_a_gap": 80.0, "channel_gap_ev": 1.117, "values": {"electron_barrier_ev": 1.124, "hole_barrier_ev": 2.072, "insulator_gap_ev": 4.312, "density_g_cm3": 7.375, "optical_permittivity": 5.034}, "standard_errors_of_sampling": {"electron_barrier_ev": 0.191, "hole_barrier_ev": 0.189, "insulator_gap_ev": 0.057, "density_g_cm3": 0.079, "optical_permittivity": 0.061}, "standard_deviation_between_stacks_ev": 0.591, "with_the_glass_edges_from": {"r2scan": {"electron_barrier_ev": 0.668, "hole_barrier_ev": 1.499}, "hse06": {"electron_barrier_ev": 1.0, "hole_barrier_ev": 2.016}, "dielectric_dependent_pbe0_at_rest": {"electron_barrier_ev": 1.201, "hole_barrier_ev": 2.15}}, "partly_crystallised_but_counted_with_the_rest": {"stacks": "1 of 10", "cells_of_the_glass": "0 of 6"}, "definitions": "The barrier for holes is the channel's valence edge less the insulator's, and that for electrons is the insulator's conduction edge less the channel's. By our own rule, the glass's valence edge passes over one filled level for every 20 anions, which in oxides usually puts it 0.2 to 0.7 eV under the highest, and with nitrogen can put it further. Its conduction edge passes over up to as many empty levels that are spread over fewer than ten atoms.", "run_times": ["r²SCAN and HSE06 on the channel's crystal in our DFT code (8 atoms): 26 s on 16 vCPUs (Intel Xeon).", "melt, quench and vibrations of the glass with PET-MAD, 6 runs (101 atoms): 2,020 to 2,096 s each on 4 vCPUs (AMD EPYC).", "r²SCAN relaxation of the glass in our DFT code, 6 runs (101 atoms): 279 to 682 s each on 16 vCPUs (AMD EPYC, Intel Xeon).", "levels of the glass in our DFT code, once with HSE06 and twice with dielectric-dependent PBE0, 6 runs (101 atoms): 320 to 596 s each on 16 vCPUs (AMD EPYC, Intel Xeon).", "melt and quench of the insulator on the channel with PET-MAD, 10 runs (215 atoms): 489 to 1,120 s each on 16 vCPUs (AMD EPYC, Intel Xeon).", "r²SCAN relaxation of the stack in our DFT code, 10 runs (215 atoms): 120 to 419 s each on 16 vCPUs (AMD EPYC)."]}